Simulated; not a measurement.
{"formula": "BaFe(AsO4)2", "space_group": "C2/m", "property": "altermagnetism and spin splitting", "method": {"name": "r²SCAN+U (U = 2.5 eV on Fe)", "program": "dft", "known_error": "Its classing of a given order agreed with a second analysis for all 137 antiferromagnets in our tests, so it is as sure as the calculated order and structure."}, "notes": ["These values belong to the calculated collinear order, which may well not be the real one, and another order would have others.", "In the calculated order, spins are opposed in half of the Fe–Fe pairs at 4.83 Å and in all at 5.46 Å. The real crystal's pattern can be another.", "The remaining notes are on the crystal's structure and ground state.", "In our tests on oxides, the gap in r²SCAN with a U missed measured ones by 0.5 eV on average, and was about as often too wide as too narrow.", "r²SCAN+U can choose the wrong magnetic order, or give one to a crystal that really has none."], "structure": {"cell": {"a": 7.966, "b": 5.458, "c": 7.868, "beta": 96.43}, "sites": [["Ba", "2a", 0, 0, 0], ["Fe", "2c", 0, 0, 0.5], ["As", "4i", 0.3781, 0, 0.7026], ["O", "4i", 0.2302, 0, 0.5268], ["O", "4i", 0.3148, 0, 0.8967], ["O", "8j", 0.0009, 0.247, 0.3134]], "relaxed_in": "r²SCAN+U (U = 2.5 eV on Fe)", "starting_structure": "a calculated one, made by putting other elements into a structure from the Materials Project or the Crystallography Open Database and relaxing it with the learned potential PET-OMat"}, "values": {"is_altermagnet": false, "largest_spin_moment_within_a_sphere_μB": 3.39}, "ground_state": {"method": "r²SCAN+U", "program": "dft", "energy_above_hull_meV_per_atom": 65, "magnetic_order": "antiferromagnetic"}, "notes_on_the_results": {"notes": ["It isn't an altermagnet, since a translation takes one spin's atoms to the other's, which makes the two spins' bands the same at every k-point. None of the orders that were searched is one."]}}